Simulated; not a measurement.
{"formula": "Y2Pt4Ga3Sn", "space_group": "P-4m2", "property": "relaxed structure and formation energy", "method": {"name": "r²SCAN", "program": "our DFT code", "known_error": "On alloys and other crystals with few anions or none in our tests, it missed measured formation enthalpies by 0.05 eV per atom and volumes by 1.5% on average. Its competing phases and elements may have used any of our builds. Put on one zero, their energies agreed within 0.13 meV per atom in nine of ten, but about one magnetic run in fifty ended in another state."}, "notes": ["A learned potential took the relaxation's first steps, and DFT finished it. No distortion of lower symmetry was looked for, except any that an order of spins or orbitals brings, so the crystal may be unstable against one.", "The values with spin–orbit coupling rest on a further run, with no atom moved. All the others leave it out. In our tests on six compounds, our DFT code and VASP differed by 0.01 eV per atom on average in the coupling's effect on the formation energy.", "The hull is built from a list of measured and predicted phases of these elements, in the same method. Most of those were relaxed by a learned potential and then loosely by DFT, which in a few left the potential's cell as it was.", "In our tests the cohesive energies of 22 transition metals missed by 0.4 eV per atom on average, and a compound carries its elements' errors in proportion.", "The states at the Fermi level are averaged over about 0.1 eV.", "A label such as Pt1 counts that element's sites, in the structure's order.", "Our list of phases has no other structure of this formula, so none was compared.", "r²SCAN puts grey tin, the reference for Sn, about 0.1 eV per atom too far below white tin, the metal (against the real difference in Mehl et al., arXiv:2010.07168). So a metal's formation energy can be about 0.1 eV too high for each Sn atom, as our fit to measured intermetallics also finds, with a wide scatter. That changes its energy above the hull only where elemental Sn is a competing phase."], "values": {"formation_energy_eV_per_atom": -0.999, "energy_above_hull_meV_per_atom": 31, "cohesive_energy_eV_per_atom": 5.27, "band_gap_eV": 0.0, "states_at_fermi_level_per_eV_per_atom": 0.34, "unenhanced_sommerfeld_coefficient_mJ_per_K2_per_mol_of_atoms": 0.8, "density_g_per_cm3": 11.27, "volume_Å3_per_atom": 18.94, "magnetic_order": "none", "formation_energy_with_spin_orbit_eV_per_atom": -0.981, "band_gap_with_spin_orbit_eV": 0.0, "states_at_fermi_level_with_spin_orbit_per_eV_per_atom": 0.35, "dimensions_of_bonding": 3, "is_polar": false, "nearest_neighbours_Å": {"Pt–Ga": 2.43, "Pt–Sn": 2.66, "Y–Pt": 3.14}, "neighbours": {"Y": "8 Pt (4 at 3.14 and 4 at 3.41 Å), 6 Ga (4 at 3.18 and 2 at 3.52 Å) and 2 Sn at 3.52 Å", "Pt1 and Pt2": "4 Ga at 2.52 Å, 4 Pt at 2.92 Å and 4 Y at 3.41 Å [distorted cuboctahedron]", "Pt3": "3 Ga (1 at 2.43 and 2 at 2.66 Å), 2 Sn at 2.66 Å and 4 Y at 3.14 Å", "Ga1": "4 Pt at 2.66 Å, 4 Sn at 2.92 Å and 4 Y at 3.52 Å [distorted cuboctahedron]", "Ga2": "5 Pt (1 at 2.43 and 4 at 2.52 Å) and 4 Y at 3.18 Å", "Sn": "4 Pt at 2.66 Å, 4 Ga at 2.92 Å and 4 Y at 3.52 Å [distorted cuboctahedron]"}, "lowest_mixture_of_other_formulas": [{"formula": "Y4Pt7Ga6", "space_group": "Im-3m", "share_of_atoms": 0.637, "formation_energy_eV_per_atom": -1.127, "structure_is_from": "our own calculations"}, {"formula": "Pt2Ga2Sn", "space_group": "P6_3/mmc", "share_of_atoms": 0.188, "formation_energy_eV_per_atom": -0.634, "structure_is_from": "our own calculations"}, {"formula": "YPtSn", "space_group": "P-62m", "share_of_atoms": 0.15, "formation_energy_eV_per_atom": -1.183, "structure_is_by_analogy": true}, {"formula": "PtSn", "space_group": "P6_3/mmc", "share_of_atoms": 0.025, "formation_energy_eV_per_atom": -0.607, "structure_is_from": "the Materials Project"}], "energy_above_that_mixture_meV_per_atom": 31}, "structure": {"cell": {"a": 4.127, "c": 11.122}, "sites": [["Y", "2g", 0, 0.5, 0.2437], ["Pt", "1a", 0, 0, 0], ["Pt", "1b", 0.5, 0.5, 0], ["Pt", "2g", 0, 0.5, 0.6514], ["Ga", "1c", 0.5, 0.5, 0.5], ["Ga", "2g", 0, 0.5, 0.8695], ["Sn", "1d", 0, 0, 0.5]], "relaxed_in": "r²SCAN", "before_relaxation": {"source": "a calculated one from the Alexandria database", "space_group": "P-4m2", "cell": {"a": 4.141, "c": 11.303}, "sites": [["Y", "2g", 0, 0.5, 0.2437], ["Pt", "1a", 0, 0, 0], ["Pt", "1b", 0.5, 0.5, 0], ["Pt", "2g", 0, 0.5, 0.653], ["Ga", "1c", 0.5, 0.5, 0.5], ["Ga", "2g", 0, 0.5, 0.869], ["Sn", "1d", 0, 0, 0.5]]}}, "notes_on_the_results": {"notes": ["The formation energy is relative to hcp Y (ferromagnetic in r²SCAN, unlike the real metal; the moments lower that metal by about 40 meV per Y atom), fcc Pt, α-Ga and grey Sn.", "No lower state came from starting with parallel or opposed spins."]}, "run_times": {"relaxation_and_ground_state": ["The learned potential PET-MAD, first guess at the structure, which DFT may not use (10 atoms): 15 s on 4 vCPUs (Intel Xeon).", "Our DFT code, r²SCAN single point, 8 runs (10 atoms): from 12 s (196 k-points, light settings) to 27 s (196 k-points, spin-polarised, light settings) on 4 vCPUs (AMD EPYC), summing to 2.6 min.", "Our DFT code, r²SCAN single point, 4 runs (20 atoms, spin-polarised, light settings): from 21 s to 31 s (both of those: 98 k-points) on 16 vCPUs (AMD EPYC), summing to 1.8 min.", "Our DFT code, r²SCAN relaxation (10 atoms, 196 k-points, 6 steps): 31 s on 4 vCPUs (AMD EPYC).", "Our DFT code, r²SCAN single point with band energies (10 atoms, 256 k-points, bands at 115 k-points): 14 s on 16 vCPUs (AMD EPYC).", "Our DFT code, r²SCAN single point with density of states (10 atoms, 147 k-points, 1,176-point k-mesh for the density of states): 35 s on 4 vCPUs (AMD EPYC).", "Our DFT code, r²SCAN+SOC single point with density of states (10 atoms, 147 k-points, 1,176-point k-mesh for the density of states): 36 s on 16 vCPUs (AMD EPYC).", "Together these used 57 vCPU-minutes."]}}